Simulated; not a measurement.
{"formula": "KPb2IO6", "space_group": "P2_1/c", "property": "Bader charges", "method": {"name": "r²SCAN, with Bader's analysis of the density", "program": "our DFT code", "known_error": "In our tests on over 100 crystals, our DFT code's and VASP's mean charges of an element differed by 0.01 e in the median, and by about 0.3 e at most, in perchlorates, where our DFT code's match a calculation with all the electrons."}, "notes": ["A Bader charge is not an oxidation state: in a salt it's usually smaller, and in an alloy it also counts how the atoms share the space.", "Our own script averages the atoms' charges, and gives any maximum of the density on a bond between two like atoms of a non-metal or metalloid to those atoms.", "The values leave out spin–orbit coupling.", "The remaining notes are on the crystal's structure and ground state.", "The gap in r²SCAN is typically 20 to 30% too narrow, by our tests.", "With spin–orbit coupling a gap in r²SCAN is usually too narrow, so it needn't be nearer the real one than the gap without."], "structure": {"cell": {"a": 5.617, "b": 6.734, "c": 10.213, "beta": 122.97}, "sites": [["K", "2a", 0, 0, 0], ["Pb", "4e", 0.2172, 0.0578, 0.7274], ["I", "2d", 0.5, 0, 0.5], ["O", "4e", 0.2093, 0.1483, 0.4986], ["O", "4e", 0.2453, 0.7146, 0.9135], ["O", "4e", 0.3732, 0.0908, 0.2969]], "relaxed_in": "r²SCAN", "starting_structure": "a calculated one from the Alexandria database"}, "values": {"mean_charges_e": {"K": 0.86, "Pb": 1.42, "I": 3.59, "O": -1.21}, "mean_basin_volumes_Å3": {"K": 18.4, "Pb": 23.5, "I": 8.5, "O": 14.7}}, "ground_state": {"method": "r²SCAN", "program": "our DFT code", "energy_above_hull_meV_per_atom": 0, "magnetic_order": "none"}, "run_times": {"this_property": ["Our DFT code, r²SCAN single point with Bader charges (20 atoms, 120 k-points): 7 s on 16 vCPUs (AMD EPYC)."]}}